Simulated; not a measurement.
{"formula": "Ag6Au2Al", "space_group": "C2/m", "property": "plasma frequency and Fermi velocity", "method": {"name": "r²SCAN", "program": "The DFT code and BoltzTraP2 26.3.1", "known_error": "In our tests on 28 metals, its plasma frequencies missed the measured ones by 13% in the median and were mostly too high, most of all in the magnets Fe and FeSn, at 1.7 and 2.6 times the measured."}, "notes": ["BoltzTraP2 interpolated the bands from 8170 irreducible k-points. The sums over the Fermi surface are at 300 K, without spin–orbit coupling. The plasma frequency is Drude's, unscreened. All electrons are taken to have one mean free path λ, which isn't calculated. Correlations that make electrons heavier are left out."], "structure": {"cell": {"a": 7.448, "b": 14.285, "c": 2.952, "beta": 99.51}, "sites": [["Ag", "4i", 0.3294, 0, 0.1724], ["Ag", "8j", 0.1611, 0.3295, 0.3151], ["Au", "4g", 0, 0.1497, 0], ["Al", "2c", 0, 0, 0.5]], "relaxed_in": "r²SCAN", "starting_structure": "a calculated one from the Alexandria database"}, "values": {"plasma_frequency_eV": 6.85, "rms_fermi_velocity_1e5_m_per_s": 11.0, "resistivity_times_mean_free_path_1e-16_ohm_m2": 12.2, "lowest_plasma_frequency_eV": 6.62, "highest_plasma_frequency_eV": 6.97, "resistivity_times_mean_free_path_along_best_axis_1e-16_ohm_m2": 10.9, "resistivity_times_mean_free_path_along_worst_axis_1e-16_ohm_m2": 13.4}, "ground_state": {"method": "r²SCAN", "program": "dft", "energy_above_hull_meV_per_atom": 55, "magnetic_order": "none"}, "notes_on_the_results": {"notes": ["The plasma frequency is 6.97 eV at 5° from the normal to the ab plane, 6.95 along b and 6.62 at 5° from a, with a root mean square of 6.85. On their own k-mesh, these sums have 0.25 states per eV and atom at the Fermi level.", "The resistivity times λ is 10.9 × 10⁻¹⁶ Ω m² along c, 12.5 along b and 13.4 normal to the bc plane, with a harmonic mean of 12.2."]}, "run_times": {"this_property": ["r²SCAN single point with band energies, 22 runs (9 atoms, 320 k-points): from 11 s (bands at 320 k-points) to 76 s (bands at 744 k-points) on 16 vCPUs, summing to 8.2 min.", "BoltzTraP2, band interpolation and Boltzmann transport, 4 runs (9 atoms): from 12 s (6 bands, 153 irreducible k-points) to 54 s (7 bands, 2,976 irreducible k-points) on 4 vCPUs (Intel Xeon), summing to 97 s.", "BoltzTraP2, band interpolation and Boltzmann transport (9 atoms, 7 bands, 8,170 irreducible k-points): 2.8 min on 32 vCPUs (Intel Xeon).", "Together these used 3.8 vCPU-hours."]}}